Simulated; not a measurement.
{"formula": "Ca2MgPt2", "space_group": "Immm", "property": "surface energy and work function", "of": {"face": "(1 0 1)", "terminations": ["Mg, with Ca at 0.77 Å beneath it as cut", "Ca, with 2 Pt at 1.16 Å beneath it as cut"]}, "method": {"name": "r²SCAN on a slab", "program": "dft", "known_error": "In our r²SCAN tests, work functions were 0.2 eV too low on average and up to 0.7 (37 faces of 16 crystals), and five elements' mean surface energies within 21% of measurement; compounds' are untested."}, "notes": ["The surface stress is rough: in our test on one face of a metal, it went from 0.8 to 1.9 N/m with the mesh and the thickness.", "The cut breaks 14.1 Ca–Mg (3.40 Å), 14.1 Ca–Pt (3.09 Å), 10.5 Ca–Ca (3.50 to 3.73 Å) and 7.0 Mg–Pt (2.66 Å) bonds per nm², for the two new faces together.", "The slab's two sides differ, so its energy and stress are their means, and any pair of numbers is in the order of the terminations.", "The slab is bare and stoichiometric. A learned potential (PET-OMat) chose its cut and starting positions, from which r²SCAN relaxed it, with its middle held. A reconstruction may have been missed, and no other thickness was tried.", "The values leave out spin–orbit coupling."], "structure": {"cell": {"a": 4.3, "b": 5.833, "c": 8.762}, "sites": [["Ca", "4i", 0, 0, 0.3], ["Mg", "2b", 0, 0.5, 0.5], ["Pt", "4g", 0, 0.2677, 0]], "relaxed_in": "r²SCAN", "starting_structure": "a calculated one from the Materials Project", "slab": {"atoms": 20, "thickness_A": 15.4, "surface_cell": {"a": 5.69, "b": 5.69, "gamma": 118.3}}}, "values": {"mean_surface_energy_J_per_m2": 1.06, "work_function_eV": [3.31, 2.38], "mean_tensile_surface_stress_averaged_over_directions_N_per_m": 1.5, "outer_atoms_move_out_from_slab_middle_A": [{"Mg": -0.06}, {"Ca": -0.12}]}, "ground_state": {"method": "r²SCAN", "program": "dft", "energy_above_hull_meV_per_atom": 0, "magnetic_order": "none"}, "notes_on_the_results": {"notes": ["Another cut of this face gives 1.04 J/m²."]}, "run_times": {"this_property": ["The learned potential PET-OMat, first guess at the structure, which DFT may not use (5 atoms): 11 s on 4 vCPUs (Intel Xeon).", "The learned potential PET-OMat, screening and relaxations of candidate slabs, 3 runs (at most 112 atoms): from 25 s (1 face) to 96 s (12 faces) on 16 vCPUs, summing to 2.5 min.", "r²SCAN relaxation in a fixed cell, 5 runs (cell with vacuum): from 20 s (20 atoms, 63 k-points, 4 steps) to 59 s (40 atoms, 28 k-points, 4 steps) on 16 vCPUs (AMD EPYC), summing to 3.2 min.", "r²SCAN single point, 8 runs: from 24 s (10 atoms, 1,020 k-points) to 71 s (40 atoms, 60 k-points, cell with vacuum) on 16 vCPUs (AMD EPYC), summing to 5.2 min.", "r²SCAN single point, 2 runs (5 atoms): 30 s (1,700 k-points) and 57 s (1,950 k-points) on 4 vCPUs (AMD EPYC).", "Together these used 3.0 vCPU-hours.", "These runs were for 5 cuts of its faces together."]}}